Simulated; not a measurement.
{"formula": "Ba2BiSbO6", "space_group": "Pn-3", "property": "Mössbauer parameters", "of": {"nucleus": "121Sb"}, "method": {"name": "r²SCAN", "program": "dft", "known_error": "In our tests its isomer shifts missed 16 measured ones by 0.5 mm/s on average, and its quadrupole couplings missed 83 measured ones of various elements, three of them Sb's, by 10% in the median."}, "notes": ["The parameters are for atoms at rest. Velocities are for the γ ray of 37.13 keV. The coupling is eQVzz, for the ground level's tabulated quadrupole moment Q of −543 mb (Stone, IAEA, INDC(NDS)-0833, 2021).", "The isomer shift is against InSb, from the density at the nucleus by a straight line that is fitted to the measured shifts of 16 sites. In our tests that line put InSb itself at +0.47 mm/s, and not at zero. How well it ranks similar crystals hasn't been tested.", "Spin–orbit coupling is left out, which can move the gradients at and beside Bi and Sb. In our tests it moved some heavy elements' by next to nothing, and Bi's in Bi₂Se₃ by over half.", "The remaining notes are on the crystal's structure and ground state.", "With spin–orbit coupling a gap in r²SCAN is usually too narrow, so it needn't be nearer the real one than the gap without."], "caution": "The crystal's structure or ground state is in some doubt; see the notes after the results.", "structure": {"origin_choice": 2, "cell": {"a": 8.575}, "sites": [["Ba", "2a", 0.25, 0.25, 0.25], ["Ba", "6d", 0.25, 0.75, 0.75], ["Bi", "4b", 0, 0, 0], ["Sb", "4c", 0.5, 0.5, 0.5], ["O", "24h", 0.0142, 0.5153, 0.7682]], "relaxed_in": "r²SCAN", "starting_structure": "a calculated one from the Materials Project"}, "values": {"sites": {"Sb": {"isomer_shift_mm_per_s": 7.53, "quadrupole_coupling_mm_per_s": -0.01, "Vzz_1e21_V_per_m2": 0.02, "asymmetry": 0, "Vzz_axis": "along ⟨111⟩"}}}, "ground_state": {"method": "r²SCAN", "program": "dft", "energy_above_hull_meV_per_atom": 6, "magnetic_order": "none"}, "notes_on_the_results": {"notes": ["By Löwdin's projections, Sb's valence shell holds 0.98 s and 1.80 p electrons, of which the p orbital along the axis of Vzz holds 0.60 electrons, and the two across it 0.60 each on average. These counts move charge from anions to cations, so they compare only between sites with like neighbours, and to about 0.03 electron. In our tests an imbalance of under 0.2 electron followed the gradient poorly. In a few test crystals an s electron was worth about −19 mm/s of shift, and a p electron +1.", "The remaining notes are on the crystal's structure and ground state.", "The crystal lies 6 meV per atom above another structure of this formula, a measured one (COD 2100574) in space group R-3.", "The ground state's band edges weren't searched for again with spin–orbit coupling, so its gap with that may be too wide.", "Without spin–orbit coupling, a wide gap in r²SCAN of an oxide of Bi is typically within about 10% of the measured edge of absorption."]}, "run_times": {"this_property": ["r²SCAN single point with electric field gradients (40 atoms, 54 k-points): 44 s on 4 vCPUs (Intel Xeon).", "r²SCAN single point (40 atoms, 54 k-points): 33 s on 4 vCPUs (Intel Xeon).", "Together these used 5.1 vCPU-minutes."]}}